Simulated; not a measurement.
{"property": "hyperfine couplings of a paramagnetic defect, as ESR and ENDOR would see them", "host": "Hf₀.₅Zr₀.₅O₂ in hafnia's polar orthorhombic form, with Hf and Zr in alternate (001) planes", "formula": "HfZrO4", "defect": "La on a site of Zr next to Y on a site of Hf", "symbol": "La_Zr–Y_Hf", "charge": -1, "spin_S": "1/2", "method": "Every coupling is calculated by DFT, and not measured, in the plane-wave PAW program VASP 6.6.1 (a patched build), with the tensors as in Szász, Hornos, Marsman and Gali (Phys. Rev. B 88, 075202). Each is under its method's name: the screened hybrid HSE06; DD-PBE0, an unscreened hybrid with a share of 1/ε∞ = 0.205 of exact exchange (with ε∞ from r²SCAN in our DFT code); the meta-GGA r²SCAN; or the GGA PBEsol. With less exact exchange a trapped carrier tends to spread further. The cell has 144 sites, on r²SCAN's lattice from our DFT code, with the Γ point alone, a cutoff of 400 eV and the PAW files Hf_sv, La_GW, O, Y_sv and Zr_sv_GW. The starting structure and the spin came from an earlier search over sites, shapes and spins, in r²SCAN and HSE06 in our DFT code. HSE06 relaxed it at that spin, aiming at forces under 0.05 eV/Å. Each method was then made self-consistent at that one structure and spin, from HSE06's orbitals. The contact term includes VASP's perturbative term for the core's polarisation at O, which VASP finds with a GGA's potential in every method. It leaves out the frozen core's polarisation at Hf, La, Y and Zr. No quadrupole coupling is given for La and Hf, as the field gradient there depends too much on the PAW file or on spin–orbit coupling. The calculation is scalar-relativistic, with no spin–orbit coupling, and so has no g shift and no orbital term. It has no vibrations either. Nuclear spins, moments and abundances are from EasySpin's table, after Stone (IAEA INDC(NDS)-0658 and 0650).", "lab_check": "For nuclei other than transition-metal guests' own, the method passed its check against 73 measured couplings of 45 centres: HSE06's median error in a coupling's size was 7%, with 65 within 30%. DD-PBE0's was 7%, r²SCAN's 10% and PBEsol's 19%. HSE06's median error in 16 measured quadrupole couplings' sizes was 8%, and 58 of 71 centres had the point group of their source's model. Signs weren't checked, and many of the measured values were read from abstracts or from others' tables. Another 8 measured centres have no finished calculation.", "known_error": "In tests in HSE06 on a few centres, the largest coupling of the atom with the most spin changed by up to 7% in a cell twice as large (5 centres, in SiC, AlN, Si₃N₄ and HfO₂), by up to 3% with a higher cutoff and finer grids (9 centres), and by under 1% when relaxed further (10). In the first two of those tests, weaker couplings changed by up to 11% and 6%. All of those were at the Γ point. For five more centres in smaller cells of InGaZnO₄, In₂O₃ and ZnO, three of them at a mean-value point, the higher cutoff and finer grids changed none by over 4%. In narrower gaps the spin reaches further, and the errors are larger: for Se⁺ in Si, in PBEsol, 512 sites on a mesh changed the nearest Si's coupling by about 20%, and a weaker one by over a factor of two. Each PAW file was tested on a few small radicals or free ions, against all-electron X2C in PySCF in the same functional, with the coupling's operator by our own code. Each isotope below has VASP's error in a for the worst test with s-like spin, and for the worst with pure p or d spin, whose a comes from polarisation alone, where there was such a test. Those errors are percentages of the all-electron HSE06 value, and a positive one lies on the side away from zero. With p or d spin, much of r²SCAN's and PBEsol's difference from HSE06 in a is this error in the core's treatment, so b and the atoms' spins compare the functionals more fairly. The field gradients weren't tested in that way. Quadrupole couplings of B, Zn, Ga, Ge and In may be somewhat off. Searching 61 defects again, with three times the random moves, found a lower state at 7 of their 183 stable charges (4%).", "definitions": "Couplings are for H = S·A·I, with the state's whole spin S, and include the sign of the isotope's magnetic moment. The isotropic part a is the contact term. The axial part b is half of the dipolar principal value of largest size, so an axial tensor has a + 2b along its axis and a − b across it. At g = 2, 28.0 MHz splits a line by 1 mT. Vzz is the electric field gradient's principal value of largest size, and η is |Vxx − Vyy|/|Vzz|. In the methods other than HSE06, b and Vzz are from the principal values whose axes lie nearest to HSE06's. An atom's spin is the net spin, in electrons, of all the space that is nearer to it than to any other atom, so a vacancy's is shared among its neighbours. The parts by angular momentum are those within its PAW sphere, which misses much of a diffuse orbital and can take in some of a neighbour's. Places are in Å from the defect's middle. They and the axes are in the Cartesian frame of the primitive cell below. A small v is a vacancy.", "notes": ["In the search this charge was never the lowest, at any Fermi level in the gap, so it would be seen only out of equilibrium, as after light or irradiation.", "A small a of Zr is rough, and wasn't used in finding the point group. The couplings were calculated with VASP's fine grid doubled. "], "structure_in_HSE06": {"in_words": "One La lies on a 7-fold site of Zr, with 8 O at 2.27 to 2.84 Å. One Y lies on a 7-fold site of Hf, with 7 O at 2.19 to 2.31 Å. Those two atoms are 3.78 Å apart.", "atoms_as_element_x_y_z_spin": ["La -1.41 -0.07 -1.26 0.03", "Y 1.41 0.07 1.26 0.00", "O 0.38 -1.62 0.32 0.00", "O -0.03 1.14 2.59 0.00", "O 2.01 -0.96 3.18 0.00", "O -0.10 1.27 0.02 0.00", "O 3.18 -1.05 0.38 0.00", "O 2.59 1.51 -0.08 0.00", "O 2.71 1.47 2.55 0.00", "O -0.62 -2.09 -2.13 0.53", "O -3.39 -1.03 -2.13 0.00", "O -2.17 -1.00 0.78 0.00", "O -2.66 1.51 -2.63 0.00", "O 0.17 1.17 -2.65 0.00", "O -2.83 1.45 0.04 0.01", "O 0.07 -4.00 -2.56 0.39"]}, "spin_on_all_atoms_by_element": {"HSE06": {"Hf": -0.01, "La": 0.03, "O": 0.99, "Y": 0.0, "Zr": -0.02}, "DD-PBE0": {"Hf": -0.01, "La": 0.03, "O": 0.99, "Y": 0.0, "Zr": -0.02}, "r²SCAN": {"Hf": -0.01, "La": 0.03, "O": 0.99, "Y": 0.0, "Zr": -0.02}, "PBEsol": {"Hf": 0.0, "La": 0.03, "O": 0.98, "Y": 0.0, "Zr": -0.01}}, "isotopes": {"¹³⁹La": {"I": "7/2", "γ/2π_MHz/T": 6.061, "Q_barn": 0.2, "natural_abundance_percent": 99.91, "tests_on_radicals": {"with pure d spin": "none", "with s-like spin": {"all_electron_a_in_HSE06_MHz": 2920, "VASP's_error_percent": {"HSE06": -8, "r²SCAN": -11, "PBEsol": -17}}, "VASP's_error_in_b_in_HSE06_percent": -2}}, "⁸⁹Y": {"I": "1/2", "γ/2π_MHz/T": -2.095, "natural_abundance_percent": 100.0, "tests_on_radicals": {"with pure d spin": "none", "with s-like spin": {"all_electron_a_in_HSE06_MHz": -782, "VASP's_error_percent": {"HSE06": 3, "r²SCAN": 4, "PBEsol": 3}}, "VASP's_error_in_b_in_HSE06_percent": 8}}, "¹⁷O": {"I": "5/2", "γ/2π_MHz/T": -5.774, "Q_barn": -0.0256, "natural_abundance_percent": 0.038, "tests_on_radicals": {"with s-like spin": {"all_electron_a_in_HSE06_MHz": -275, "VASP's_error_percent": {"HSE06": 3, "r²SCAN": 15, "PBEsol": 6}}, "with pure p spin": {"all_electron_a_in_HSE06_MHz": -58.8, "VASP's_error_percent": {"HSE06": 5, "r²SCAN": 69, "PBEsol": 19}}, "VASP's_error_in_b_in_HSE06_percent": 2}}, "¹⁷⁷Hf": {"I": "7/2", "γ/2π_MHz/T": 1.728, "Q_barn": 3.37, "natural_abundance_percent": 18.6, "tests_on_radicals": {"with pure d spin": "none", "with s-like spin": {"all_electron_a_in_HSE06_MHz": 511, "VASP's_error_percent": {"HSE06": 10, "r²SCAN": 10, "PBEsol": 12}}, "VASP's_error_in_b_in_HSE06_percent": -7}}, "⁹¹Zr": {"I": "5/2", "γ/2π_MHz/T": -3.975, "Q_barn": -0.176, "natural_abundance_percent": 11.22, "tests_on_radicals": {"with pure d spin": {"all_electron_a_in_HSE06_MHz": 241, "VASP's_error_percent": {"HSE06": 16, "r²SCAN": 58}}, "with s-like spin": {"all_electron_a_in_HSE06_MHz": -255, "VASP's_error_percent": {"HSE06": -12, "r²SCAN": -9, "PBEsol": -10}}, "VASP's_error_in_b_in_HSE06_percent": 0}}}, "about_the_shells": "No symmetry was imposed on the runs. The approximate point group has those of the crystal's operations that keep the nearby atoms within 0.07 Å (0.2 Å in a flexible network, if its bonds match), and the main spins and their couplings within 15%, in HSE06 or on a mesh if one was run. Spins and tensors are averaged over it, since the supercell and its k-point often have less symmetry than the defect. Where they split like nuclei by more than that, the group found is too low. A shell is the nuclei of one element that lie about as far from the defect's middle and whose principal values match within about 5% of the largest, by symmetry or by chance. Its values are their mean, and its place, neighbours and axis are those of one of them. Only the defect's own atoms, those with the most spin and the most strongly coupled are given, and none that lies nearly as close to the defect's image in the next cell. The values are for one frozen structure, whose spin can be gathered on fewer atoms than ESR finds. A real centre that hops or tunnels between like distortions shows their average, and one on another of the host's sites may differ.", "approximate_point_group": "C1", "shells": [{"nucleus": "¹³⁹La", "count": 1, "role": "the defect's own", "place_Å": "-1.41 -0.07 -1.26", "from_the_nearest_atom_with_the_most_spin_Å": 2.33, "neighbours": "8 O at 2.27 to 2.84 Å", "spin_on_each_atom": {"HSE06": 0.03, "DD-PBE0": 0.031, "r²SCAN": 0.032, "PBEsol": 0.035}, "spin_in_its_sphere_in_HSE06": {"s": 0.003, "p": 0.019, "d": 0.006, "f": 0.004}, "isotropic_a_MHz": {"HSE06": 106, "DD-PBE0": 100, "r²SCAN": 113, "PBEsol": 58.8}, "axial_b_MHz": {"HSE06": 49.0, "DD-PBE0": 49.6, "r²SCAN": 52.9, "PBEsol": 55.4}, "principal_values_in_HSE06_MHz": [204, 57.1, 56.2], "axis_of_b_in_HSE06": "-0.30 0.84 0.45"}, {"nucleus": "⁸⁹Y", "count": 1, "role": "the defect's own", "place_Å": "1.41 0.07 1.26", "from_the_nearest_atom_with_the_most_spin_Å": 4.5, "neighbours": "7 O at 2.19 to 2.31 Å", "spin_on_each_atom": {"HSE06": 0.0, "DD-PBE0": 0.0, "r²SCAN": 0.0, "PBEsol": 0.0}, "isotropic_a_MHz": {"HSE06": -0.03, "DD-PBE0": -0.04, "r²SCAN": -0.08, "PBEsol": -0.11}, "axial_b_MHz": {"HSE06": -0.03, "DD-PBE0": -0.03, "r²SCAN": -0.05, "PBEsol": -0.08}, "principal_values_in_HSE06_MHz": [-0.09, 0.03, -0.02]}, {"nucleus": "¹⁷O", "count": 1, "role": "the one with the most spin in HSE06", "place_Å": "-0.62 -2.09 -2.13", "neighbours": "1 Hf at 2.06 Å, 1 O at 2.08 Å, 1 Zr at 2.13 Å and 1 La at 2.33 Å", "spin_on_each_atom": {"HSE06": 0.53, "DD-PBE0": 0.519, "r²SCAN": 0.491, "PBEsol": 0.434}, "spin_in_its_sphere_in_HSE06": {"s": 0.011, "p": 0.459}, "isotropic_a_MHz": {"HSE06": -56.7, "DD-PBE0": -51.9, "r²SCAN": -79.7, "PBEsol": -35.4}, "core's_part_of_a_in_HSE06_MHz": 74.7, "axial_b_MHz": {"HSE06": -87.0, "DD-PBE0": -85.3, "r²SCAN": -81.1, "PBEsol": -69.4}, "principal_values_in_HSE06_MHz": [-231, 30.8, 29.9], "axis_of_b_in_HSE06": "-0.24 0.96 0.17", "quadrupole_coupling_eQVzz/h_MHz": {"HSE06": -9.25, "DD-PBE0": -8.99, "r²SCAN": -8.24, "PBEsol": -6.87}, "η_in_HSE06": 0.35}, {"nucleus": "¹⁷O", "count": 1, "place_Å": "0.07 -4.00 -2.56", "from_the_nearest_atom_with_the_most_spin_Å": 2.08, "neighbours": "1 O at 2.08 Å, 2 Hf at 2.19 to 2.34 Å and 2 Zr at 2.21 to 2.27 Å", "spin_on_each_atom": {"HSE06": 0.395, "DD-PBE0": 0.393, "r²SCAN": 0.375, "PBEsol": 0.349}, "spin_in_its_sphere_in_HSE06": {"s": 0.011, "p": 0.34}, "isotropic_a_MHz": {"HSE06": -71.1, "DD-PBE0": -66.3, "r²SCAN": -84.3, "PBEsol": -46.9}, "core's_part_of_a_in_HSE06_MHz": 55.5, "axial_b_MHz": {"HSE06": -64.7, "DD-PBE0": -64.2, "r²SCAN": -61.5, "PBEsol": -55.1}, "principal_values_in_HSE06_MHz": [-201, -6.64, -6.24], "axis_of_b_in_HSE06": "-0.36 0.93 0.09", "quadrupole_coupling_eQVzz/h_MHz": {"HSE06": -6.32, "DD-PBE0": -6.26, "r²SCAN": -5.81, "PBEsol": -5.11}, "η_in_HSE06": 0.22}, {"nucleus": "¹⁷⁷Hf", "count": 1, "place_Å": "-1.24 -2.69 -4.00", "from_the_nearest_atom_with_the_most_spin_Å": 2.06, "neighbours": "7 O at 2.01 to 2.34 Å", "spin_on_each_atom": {"HSE06": -0.012, "DD-PBE0": -0.011, "r²SCAN": -0.01, "PBEsol": -0.007}, "spin_in_its_sphere_in_HSE06": {"s": -0.001, "p": -0.001, "d": -0.012}, "isotropic_a_MHz": {"HSE06": -25.0, "DD-PBE0": -23.4, "r²SCAN": -20.8, "PBEsol": -15.8}, "axial_b_MHz": {"HSE06": -1.04, "DD-PBE0": -0.99, "r²SCAN": -0.88, "PBEsol": -0.74}, "principal_values_in_HSE06_MHz": [-27.1, -24.4, -23.5], "axis_of_b_in_HSE06": "0.73 -0.35 0.58"}, {"nucleus": "¹⁷⁷Hf", "count": 1, "place_Å": "1.50 -5.00 -3.88", "from_the_nearest_atom_with_the_most_spin_Å": 4.01, "neighbours": "7 O at 2.02 to 2.27 Å", "spin_on_each_atom": {"HSE06": 0.007, "DD-PBE0": 0.007, "r²SCAN": 0.006, "PBEsol": 0.008}, "spin_in_its_sphere_in_HSE06": {"p": 0.002, "d": 0.003}, "isotropic_a_MHz": {"HSE06": 12.7, "DD-PBE0": 12.3, "r²SCAN": 9.52, "PBEsol": 6.22}, "axial_b_MHz": {"HSE06": 4.83, "DD-PBE0": 4.92, "r²SCAN": 4.87, "PBEsol": 5.06}, "principal_values_in_HSE06_MHz": [22.3, 7.93, 7.72], "axis_of_b_in_HSE06": "0.78 -0.28 -0.56"}, {"nucleus": "⁹¹Zr", "count": 1, "place_Å": "1.23 -2.66 -1.25", "from_the_nearest_atom_with_the_most_spin_Å": 2.13, "neighbours": "7 O at 2.03 to 2.31 Å", "spin_on_each_atom": {"HSE06": -0.013, "DD-PBE0": -0.012, "r²SCAN": -0.012, "PBEsol": -0.009}, "spin_in_its_sphere_in_HSE06": {"s": -0.003, "d": -0.01}, "isotropic_a_MHz": {"HSE06": 15.4, "DD-PBE0": 14.6, "r²SCAN": 12.3, "PBEsol": 11.2}, "axial_b_MHz": {"HSE06": -0.98, "DD-PBE0": -1.0, "r²SCAN": -1.04, "PBEsol": -1.16}, "principal_values_in_HSE06_MHz": [17.0, 15.9, 13.5], "axis_of_b_in_HSE06": "0.70 -0.65 -0.29", "quadrupole_coupling_eQVzz/h_MHz": {"HSE06": 33.1, "DD-PBE0": 33.2, "r²SCAN": 33.3, "PBEsol": 33.7}, "η_in_HSE06": 0.98}, {"nucleus": "¹⁷O", "count": 1, "place_Å": "-2.83 1.45 0.04", "from_the_nearest_atom_with_the_most_spin_Å": 4.7, "neighbours": "1 Zr at 2.10 Å, 2 Hf at 2.12 to 2.28 Å and 1 La at 2.45 Å", "spin_on_each_atom": {"HSE06": 0.014, "DD-PBE0": 0.015, "r²SCAN": 0.023, "PBEsol": 0.03}, "spin_in_its_sphere_in_HSE06": {"p": 0.013}, "isotropic_a_MHz": {"HSE06": -3.09, "DD-PBE0": -2.92, "r²SCAN": -4.22, "PBEsol": -2.12}, "core's_part_of_a_in_HSE06_MHz": 2.12, "axial_b_MHz": {"HSE06": -2.54, "DD-PBE0": -2.71, "r²SCAN": -3.87, "PBEsol": -4.73}, "principal_values_in_HSE06_MHz": [-8.18, -0.55, -0.54], "axis_of_b_in_HSE06": "-0.56 0.62 0.55", "quadrupole_coupling_eQVzz/h_MHz": {"HSE06": -1.54, "DD-PBE0": -1.52, "r²SCAN": -1.48, "PBEsol": -1.33}, "η_in_HSE06": 0.79}], "agreement_between_methods": {"about": "Each is against HSE06. The overlap is 1 − Σ|s − s′|/Σ(|s| + |s′|) over all atoms, and is 1 where their spins are the same. The counts and the mean are over the shells above that have a principal value of 5 MHz or more in HSE06, and the mean is of the changes' sizes, in the principal value whose axis lies nearest to that of HSE06's largest. DD-PBE0 has nearly HSE06's share of exact exchange in this host, so their agreement is little test.", "DD-PBE0": {"overlap_of_the_atoms'_spins": 0.99, "shells_with_the_same_sign_of_a": "7 of 7", "same_strongest_shell": true, "mean_change_in_the_largest_principal_value_percent": 3}, "r²SCAN": {"overlap_of_the_atoms'_spins": 0.94, "shells_with_the_same_sign_of_a": "7 of 7", "same_strongest_shell": true, "mean_change_in_the_largest_principal_value_percent": 16}, "PBEsol": {"overlap_of_the_atoms'_spins": 0.87, "shells_with_the_same_sign_of_a": "7 of 7", "same_strongest_shell": true, "mean_change_in_the_largest_principal_value_percent": 28}}, "host_crystal": {"space_group": "Pc", "primitive_cell_Å": ["0.0000 5.0511 0.0000", "-0.0077 0.0000 5.0781", "5.2654 0.0000 -0.0080"], "supercell_matrix": [[-2, 1, -1], [1, -2, -1], [-1, -2, 1]], "nearest_image_Å": 12.5}, "run_times": ["a rough start in PBEsol or PBEsol+U, an HSE06 relaxation, and the couplings in HSE06 and then in the three other methods, in VASP (144 atoms): 13,289 s on 16 vCPUs (AMD EPYC)."]}